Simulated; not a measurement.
{"formula": "PbAtF", "space_group": "P4/nmm", "property": "one free layer's structure and bands, and the energy to peel it off the crystal", "method": {"name": "r²SCAN+rVV10, with HSE06 for the gap that is marked so", "program": "dft", "known_error": "In our tests its exfoliation energies lay within the wide scatter of measurements for three crystals and 35% under the one measurement for a fourth, the gaps of 11 monolayers were on average a fifth narrower than tunnelling spectra give on a substrate (which itself narrows them), and the ionisation energies of three dichalcogenides were within 0.15 eV of the usual values on a substrate, so that with the narrow gaps their affinities came out 0.4 to 0.6 eV too large, while wide-gap BN's ionisation energy was 1.5 eV too small. Those tests were all without HSE06."}, "notes": ["The layer's other figures leave out spin–orbit coupling.", "The layer was relaxed with about 14 Å of vacuum between its images, keeping its symmetry, and wasn't tested for distortions or unstable vibrations. Its cell is converged to about 0.3% by its stress, with any steps made between relaxations in fixed cells.", "The space group and the ground state are the bulk crystal's, as are the sizes of the errors in the later notes, though their warnings about the method hold for the layer too.", "The remaining notes are on the crystal's structure and ground state.", "Nearly all the compounds of At from which the hull is built are copies of like elements' compounds, so a missing competing phase is likelier than usual.", "Spin–orbit coupling, left out unless a result names it, is strong in At. In our r²SCAN tests it raised four astatides' formation energies by 0.2 eV per At atom, lowered KAtF₄'s by as much, and narrowed the astatides' gaps by up to 0.9 eV.", "The ground state's two gaps alone don't show whether spin–orbit coupling has inverted the bands.", "Without spin–orbit coupling, the gap in r²SCAN+rVV10 of a compound of Pb, Bi or Po can be far wider than the real one, as it is in PbTe and Bi₂Te₃.", "With spin–orbit coupling a gap in r²SCAN+rVV10 is usually too narrow, unless the bands are inverted, so it needn't be nearer the real one than the gap without."], "caution": "Some of these results are doubtful; see the notes after them.", "structure": {"free_layer": {"layer_group_in_its_standard_setting": "p4/nmm", "cell": {"a": 4.213, "b": 4.213, "gamma": 90.0}, "columns": ["element", "x", "y", "height_Å"], "atoms": [["Pb", 0.5, 0.5, -1.433], ["Pb", 0.0, 0.0, 1.433], ["At", 0.0, 0.0, -3.145], ["At", 0.5, 0.5, 3.145], ["F", 0.0, 0.5, 0.0], ["F", 0.5, 0.0, 0.0]], "relaxed_in": "r²SCAN+rVV10"}, "bulk_crystal": {"origin_choice": 2, "cell": {"a": 4.235, "c": 9.306}, "sites": [["Pb", "2c", 0.25, 0.25, 0.1527], ["At", "2c", 0.25, 0.25, 0.6668], ["F", "2a", 0.75, 0.25, 0]], "relaxed_in": "r²SCAN+rVV10", "starting_structure": "a guess, made by putting other elements into another crystal's structure, with its cell estimated from like compounds, by learned potentials and a fit to DFT's volumes"}}, "values": {"exfoliation_energy_meV_per_Å2": 16.7, "exfoliation_energy_meV_per_atom": 50, "layer_band_gap_eV": 2.07, "layer_gap_is_direct": false, "layer_least_direct_gap_eV": 2.59, "layer_valence_top_at": "X", "layer_conduction_bottom_at": "Γ", "layer_band_gap_hse06_eV": 2.48, "layer_band_gap_with_spin_orbit_eV": 1.45, "layer_ionisation_energy_eV": 6.19, "layer_electron_affinity_eV": 4.13, "layer_magnetic_order": "none", "layer_thickness_between_outermost_nuclei_Å": 6.29, "layer_strain_when_freed_percent": -0.5, "layer_spacing_in_the_crystal_Å": 9.31, "shortest_contact_between_layers_Å": 4.31}, "ground_state": {"method": "r²SCAN+rVV10", "program": "dft", "energy_above_hull_meV_per_atom": 1, "magnetic_order": "none"}, "notes_on_the_results": {"notes": ["Where the edges lie is less sure than the gap, since other valleys may come close.", "In HSE06, by the DFT code, at the same positions and without spin–orbit coupling, the layer's gap is 2.48 eV, indirect by 0.56 eV. The crystal's gap in HSE06 is 2.24 eV.", "In the DFT code's r²SCAN+rVV10, the layer's gap is 1.45 eV with spin–orbit coupling and 2.07 eV without.", "The shortest contact between the crystal's layers is At–At, which may be partly a chemical bond, unlike those in the van der Waals crystals of our tests."]}, "run_times": {"this_property": ["r²SCAN+rVV10 single point, 5 runs (6 atoms): from 5 s to 26 s (both of those: 108 k-points) on 4 vCPUs, summing to 86 s.", "r²SCAN+rVV10 relaxation in a fixed cell, 3 runs (6 atoms, 36 k-points, cell with vacuum): from 28 s (5 steps) to 63 s (4 steps) on 4 vCPUs, summing to 2.4 min.", "r²SCAN+rVV10 single point with band energies, 4 runs (6 atoms, cell with vacuum): from 7 s (32 k-points, bands at 16 k-points) to 39 s (32 k-points, bands at 42 k-points) on 4 vCPUs, summing to 1.7 min.", "HSE06 single point with band energies, 2 runs (6 atoms): 11 s (36 k-points, bands at 3 k-points) and 14 s (64 k-points, bands at 1 k-point) on 16 vCPUs (AMD EPYC).", "r²SCAN+rVV10+SOC single point with band energies, 2 runs (6 atoms, 25 k-points, cell with vacuum): 24 s (bands at 12 k-points) and 13 min (with a search for the band edges over many further k-points) on 16 vCPUs (Intel Xeon).", "Together these used 4.1 vCPU-hours."]}}